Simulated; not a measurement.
{"formula": "SrMg2", "space_group": "Imma", "property": "electric field gradients and quadrupole couplings", "method": {"name": "r²SCAN", "program": "dft", "known_error": "In our tests on 74 crystals, 83 quadrupole couplings of various elements lay typically 10% from the measured ones, and within 25% four times in five, though small ones can be far off."}, "notes": ["The gradients are for atoms at rest. Vzz is the tensor's principal value of largest size. A coupling is the size of eQVzz/h, for the isotope's tabulated quadrupole moment Q (Stone, IAEA, INDC(NDS)-0833, 2021)."], "caution": "Some of these results are doubtful; see the notes after them.", "values": {"sites": {"Sr": {"Vzz_1e21_V_per_m2": 2.18, "asymmetry": 0.67, "isotope": "87Sr", "quadrupole_coupling_size_MHz": 16.1, "highest_NQR_line_MHz": 2.58}, "Mg": {"Vzz_1e21_V_per_m2": -0.45, "asymmetry": 0.83, "Vzz_axis": "along a", "isotope": "25Mg", "quadrupole_coupling_size_MHz": 2.17, "highest_NQR_line_MHz": 0.591}}}, "structure": {"cell": {"a": 5.348, "b": 8.492, "c": 8.744}, "sites": [["Sr", "4e", 0, 0.25, 0.0552], ["Mg", "8h", 0, 0.0658, 0.664]], "relaxed_in": "r²SCAN", "starting_structure": "a calculated one from the Alexandria database"}, "ground_state": {"method": "r²SCAN", "program": "dft", "energy_above_hull_meV_per_atom": 73, "magnetic_order": "none"}, "notes_on_the_results": {"notes": ["At Sr, a coarser mesh of k-points may change the gradient by up to a quarter, or by 0.04 × 10²¹ V/m² where it is small.", "Where the asymmetry is near 1, Vzz's sign and axis say little.", "The remaining notes are on the crystal's structure and ground state.", "The crystal lies 73 meV per atom above another structure of this formula, one from the Materials Project in space group P6_3/mmc."]}, "run_times": {"this_property": ["r²SCAN single point with electric field gradients, 2 runs (6 atoms): 9 s (1,152 k-points) and 16 s (2,048 k-points) on 16 vCPUs (Intel Xeon)."]}}